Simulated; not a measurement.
{"formula": "ScZr2Pd9", "space_group": "P4/mmm", "property": "relaxed structure and formation energy", "method": {"name": "r²SCAN", "program": "dft", "known_error": "On alloys and other crystals with few anions or none in our tests, it missed measured formation enthalpies by 0.05 eV per atom and volumes by 1.5% on average. Its competing phases and elements may have used any of our builds. Put on one zero, their energies agreed within 0.13 meV per atom in nine of ten, but about one magnetic run in fifty ended in another state."}, "notes": ["A learned potential took the relaxation's first steps, and DFT finished it. No distortion of lower symmetry was looked for, except any that an order of spins or orbitals brings, so the crystal may be unstable against one.", "The hull is built from a list of measured and predicted phases of these elements, in the same method. Most of those were relaxed by a learned potential and then loosely by DFT, which in a few left the potential's cell as it was.", "In our tests the cohesive energies of 22 transition metals missed by 0.4 eV per atom on average, and a compound carries its elements' errors in proportion.", "The states at the Fermi level are averaged over about 0.1 eV.", "A label such as Pd1 counts that element's sites, in the structure's order.", "The formation energy is relative to hcp Sc (ferromagnetic in r²SCAN, unlike the real metal; the moments lower that metal by about 40 meV per Sc atom), ω-Zr (lower in r²SCAN than its usual form) and fcc Pd (ferromagnetic in r²SCAN, unlike the real metal; the moments lower that metal by about 10 meV per Pd atom).", "Our list of phases has no other structure of this formula, so none was compared."], "structure": {"cell": {"a": 3.988, "c": 11.965}, "sites": [["Sc", "1a", 0, 0, 0], ["Zr", "2g", 0, 0, 0.33], ["Pd", "1c", 0.5, 0.5, 0], ["Pd", "2e", 0, 0.5, 0.5], ["Pd", "2h", 0.5, 0.5, 0.334], ["Pd", "4i", 0, 0.5, 0.1673]], "relaxed_in": "r²SCAN", "before_relaxation": {"source": "a calculated one from the Alexandria database", "space_group": "P4/mmm", "cell": {"a": 4.025, "c": 12.074}, "sites": [["Sc", "1a", 0, 0, 0], ["Zr", "2g", 0, 0, 0.3302], ["Pd", "1c", 0.5, 0.5, 0], ["Pd", "2e", 0, 0.5, 0.5], ["Pd", "2h", 0.5, 0.5, 0.3339], ["Pd", "4i", 0, 0.5, 0.1671]]}}, "values": {"formation_energy_eV_per_atom": -0.874, "energy_above_hull_meV_per_atom": 0, "cohesive_energy_eV_per_atom": 5.23, "band_gap_eV": 0.0, "states_at_fermi_level_per_eV_per_atom": 0.11, "unenhanced_sommerfeld_coefficient_mJ_per_K2_per_mol_of_atoms": 0.27, "density_g_per_cm3": 10.34, "volume_Å3_per_atom": 15.86, "magnetic_order": "none", "dimensions_of_bonding": 3, "is_polar": false, "nearest_neighbours_Å": {"Zr–Pd": 2.79, "Pd–Pd": 2.81, "Sc–Pd": 2.82}, "neighbours": {"Sc": "12 Pd (4 at 2.82 and 8 at 2.83 Å) [cuboctahedron]", "Zr": "12 Pd (4 at 2.79, 4 at 2.82 and 4 at 2.85 Å) [cuboctahedron]", "Pd1": "4 Sc at 2.82 Å and 8 Pd at 2.83 Å [cuboctahedron]", "Pd2": "8 Pd (4 at 2.81 and 4 at 2.82 Å) and 4 Zr at 2.85 Å [cuboctahedron]", "Pd3": "8 Pd (4 at 2.81 and 4 at 2.82 Å) and 4 Zr at 2.82 Å [cuboctahedron]", "Pd4": "2 Zr at 2.79 Å, 8 Pd (6 at 2.82 and 2 at 2.83 Å) and 2 Sc at 2.83 Å [cuboctahedron]"}, "shortest_distances_of_other_pairs_Å": {"Sc–Zr": 3.95, "Sc–Sc": 3.99, "Zr–Zr": 3.99}, "lowest_mixture_of_other_formulas": [{"formula": "ScZr3Pd12", "space_group": "P4/mmm", "share_of_atoms": 0.667, "formation_energy_eV_per_atom": -0.869, "structure_is_from": "Alexandria"}, {"formula": "ScZrPd6", "space_group": "P4/mmm", "share_of_atoms": 0.333, "formation_energy_eV_per_atom": -0.879, "structure_is_from": "Alexandria"}], "energy_above_that_mixture_meV_per_atom": -2}, "notes_on_the_results": {"notes": ["The relaxed crystal is itself among the listed phases, one from Alexandria.", "No lower state came from starting with parallel spins."]}, "run_times": {"relaxation_and_ground_state": ["The learned potential PET-MAD, first guess at the structure, which DFT may not use (12 atoms): 10 s on 4 vCPUs (AMD EPYC).", "r²SCAN single point, 5 runs (12 atoms): from 11 s (243 k-points, light settings) to 28 s (486 k-points) on 4 vCPUs (AMD EPYC), summing to 92 s.", "r²SCAN relaxation, 2 runs (12 atoms): 9 s (196 k-points, 5 steps) and 16 s (486 k-points, 4 steps) on 16 vCPUs (AMD EPYC).", "r²SCAN single point with band energies (12 atoms, 256 k-points, bands at 126 k-points): 13 s on 16 vCPUs (AMD EPYC).", "Together these used 17 vCPU-minutes."]}}